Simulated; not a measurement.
{"material": "amorphous Fe₆₇B₂₇Ta₆", "nominal_atomic_percent": {"B": 27.0, "Fe": 67.0, "Ta": 6.0}, "how_its_cells_were_made": "The learned potential PET-OMat-S 1.0 cooled 4 melts of about 100 atoms (starting temperature 2500 to 2600 K) at 68 to 73 K/ps, with its pressure corrected to DFT's, to 45% of their starting temperature, and then to 300 K in a few ps. VASP, in r²SCAN at one k-point, with collinear spin from a ferromagnetic start, then relaxed each glass's atoms and volume at 0 K. So fast a quench leaves more disorder than a real glass has, and the composition may really crystallise or unmix.", "cell": "Number 3 of 4. One cell's values scatter about the glass's.", "atoms_in_the_cell": {"B": 26, "Fe": 65, "Ta": 6}, "structure": {"method": "A learned potential's quench, relaxed in r²SCAN by VASP.", "cubic_cell_side_angstrom": 10.017, "positions_angstrom": {"B": [[9.56, 4.78, 5.02], [9.05, 1.45, 3.29], [4.26, 3.87, 1.04], [7.53, 4.86, 8.73], [2.61, 0.9, 8.78], [4.19, 9.26, 4.2], [2.05, 6.24, 0.12], [9.16, 8.23, 4.34], [6.95, 7.72, 7.12], [1.78, 3.29, 2.7], [0.46, 4.25, 3.5], [1.63, 7.0, 5.94], [1.81, 3.9, 7.37], [8.27, 2.24, 6.93], [9.19, 1.11, 7.85], [5.47, 2.26, 3.65], [4.91, 3.02, 6.34], [7.51, 4.57, 4.95], [5.94, 9.04, 4.11], [4.52, 6.14, 5.04], [6.48, 9.91, 0.75], [3.55, 8.18, 1.24], [5.27, 7.54, 7.72], [2.04, 8.59, 6.42], [4.49, 3.72, 7.86], [0.0, 8.51, 8.76]], "Fe": [[5.63, 4.48, 2.3], [1.93, 7.49, 2.25], [5.35, 0.38, 2.65], [1.89, 9.05, 9.98], [9.16, 7.21, 2.51], [3.73, 2.33, 2.22], [0.81, 5.44, 1.8], [8.72, 5.62, 0.41], [5.21, 8.1, 5.74], [1.87, 1.41, 1.03], [1.56, 7.27, 8.2], [7.52, 8.68, 5.34], [6.65, 6.84, 9.15], [6.52, 3.09, 8.1], [5.29, 4.21, 4.54], [5.57, 8.13, 0.89], [3.61, 9.3, 7.6], [7.3, 8.73, 2.59], [7.39, 1.09, 9.21], [8.4, 6.45, 5.53], [0.68, 5.44, 6.68], [9.81, 0.46, 9.77], [1.53, 3.65, 5.13], [5.03, 0.73, 5.39], [1.2, 1.51, 3.7], [0.31, 2.63, 6.83], [1.04, 0.02, 7.65], [1.12, 8.74, 4.4], [8.47, 4.98, 3.04], [5.74, 2.15, 0.79], [0.26, 7.33, 0.33], [6.78, 2.7, 5.6], [3.5, 6.86, 6.86], [4.93, 1.36, 7.91], [4.66, 7.58, 2.97], [8.51, 4.3, 6.89], [7.32, 2.87, 3.01], [6.01, 9.18, 8.67], [3.56, 2.48, 4.55], [0.59, 4.87, 9.1], [8.4, 9.14, 7.85], [6.84, 6.38, 1.67], [7.92, 1.02, 1.55], [9.97, 8.04, 6.41], [5.4, 4.74, 9.58], [7.25, 0.75, 4.11], [0.59, 6.35, 4.28], [7.38, 3.77, 0.65], [3.45, 4.58, 6.16], [8.8, 6.59, 8.07], [3.01, 7.52, 4.58], [2.87, 2.11, 6.98], [1.24, 2.5, 9.0], [2.61, 0.3, 5.37], [6.52, 6.47, 4.1], [3.9, 7.44, 9.26], [8.16, 8.56, 0.26], [2.85, 9.76, 2.67], [6.96, 0.55, 6.84], [2.28, 4.04, 0.75], [8.88, 3.02, 8.99], [3.91, 6.0, 1.15], [3.7, 2.65, 9.5], [9.04, 2.9, 4.68], [3.03, 5.06, 8.6]], "Ta": [[4.18, 0.2, 0.28], [3.05, 5.11, 3.42], [9.79, 2.94, 1.54], [0.02, 9.67, 2.23], [6.03, 5.44, 6.8], [9.4, 0.47, 5.51]]}}, "density": {"method": "The volume that VASP's r²SCAN gave after the learned potential's quench.", "known_error": "Against 31 measured amorphous metals it was 3% high on average, and its root-mean-square error in a change was 9%.", "g_per_cm3": 8.25}}